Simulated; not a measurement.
{"series": "The electrons' wind on dissolved Al in conductors for wiring", "what_changes": "the conductor, and the jump where it has several", "about": "These values are gathered from the members' own records, and the series may have further members that aren't given here. A pair of members is compared in the methods that have both. The methods disagree on it if two put it in opposite orders, each by more than any stated margin, and it's otherwise too close to tell if one is within that margin. Signs are counted likewise. A percentage is null where the mean size is within the margin. Agreement between methods doesn't show that they're right.", "quantities": [{"quantity": "the wind's coefficient K, in µΩ·cm, for a current along the jump", "methods_and_checks": ["By our own script, with one relaxation time, on Hamiltonians from plane-wave PAW DFT, for a named jump into a vacancy in the bulk. K is the current's work over the whole jump, divided by the jump's length, the charge e and the current density. It's negative where the atom is pushed along the electrons' flow, towards the anode, and K over the metal's resistivity is the wind's part of this jump's effective charge Z*. The field's direct force isn't in it. An element's measured Z* combines all the jumps that carry it through the crystal, and a solute's also has the flow of vacancies around it. This method missed its lab check. Against 14 firmly measured effective charges times resistivities, nearly all in noble or simple metals, the main method had the wrong sign in 1 (sodium, whose cold cell distorted), and erred by a factor of 1.7 on average, with a wrong sign counted as tenfold. Against 14 less certain ones it had the wrong sign in 4, and the factor was 3.3. In transition metals its sign was wrong in 3 of 4. Most measurements include the direct force, and laboratories differ severalfold. We found none for Ru, Mo, Rh, Ir, W or a compound."], "members": [{"member": "Al's jump of 2.53 Å along [0 0.5 0.5] in Cu", "r²SCAN": -116.0, "PBEsol": -100.0, "RPBE": -125.0, "LAK": -154.0}, {"member": "Al's jump of 2.64 Å along [0.33 0.67 0.5] in Ru", "note": "With its copies this jump leads through the whole crystal. For a current along c, r²SCAN gives 80. For a current across c, r²SCAN gives 51. K's real sign may be the opposite, since this method often had the wrong sign against the few, uncertain measurements in transition metals.", "r²SCAN": 70.0, "PBEsol": 70.0, "RPBE": 71.0, "LAK": 69.0}, {"member": "Al's jump of 2.69 Å along [0 0.5 0.5] in Rh", "note": "K's real sign may be the opposite, since this method often had the wrong sign against the few, uncertain measurements in transition metals.", "r²SCAN": 50.0, "PBEsol": 51.0, "RPBE": 52.0, "LAK": 47.0}, {"member": "Al's jump of 2.70 Å along [1 1 0] in Ru", "note": "With its copies this jump leads only within layers. K's real sign may be the opposite, since this method often had the wrong sign against the few, uncertain measurements in transition metals.", "r²SCAN": 67.0, "PBEsol": 65.0, "RPBE": 68.0, "LAK": 68.0}, {"member": "Al's jump of 2.72 Å along [0 0.5 0.5] in Ir", "note": "K's real sign may be the opposite, since this method often had the wrong sign against the few, uncertain measurements in transition metals.", "r²SCAN": 48.0, "PBEsol": 49.0, "RPBE": 49.0, "LAK": 47.0}, {"member": "Al's jump of 2.73 Å along [0.5 0.5 0.5] in Mo", "note": "K's real sign may be the opposite, since this method often had the wrong sign against the few, uncertain measurements in transition metals.", "r²SCAN": 45.0, "PBEsol": 43.0, "RPBE": 45.0, "LAK": 47.0}, {"member": "Al's jump of 2.86 Å along [0.5 0.5 0.5] in Ta", "note": "K's real sign may be the opposite, since this method often had the wrong sign against the few, uncertain measurements in transition metals.", "r²SCAN": 71.0, "PBEsol": 76.0, "RPBE": 74.0, "LAK": 51.0}, {"member": "Al's jump of 2.74 Å along [0.5 0.5 0.5] in W", "note": "K's real sign may be the opposite, since this method often had the wrong sign against the few, uncertain measurements in transition metals.", "r²SCAN": 26.0, "PBEsol": 29.0, "RPBE": 28.0, "LAK": 15.0}, {"member": "Al's jump of 2.86 Å along [0.5 0.5 0.5] in Nb", "note": "K's real sign may be the opposite, since this method often had the wrong sign against the few, uncertain measurements in transition metals.", "r²SCAN": 62.0, "PBEsol": 63.0, "RPBE": 65.0, "LAK": 63.0}, {"member": "Al's jump of 2.58 Å along [0.5 0.5 0.5] in V"}, {"member": "Al's jump of 2.77 Å along [0 0.5 0.5] in Pd"}, {"member": "Al's jump of 2.79 Å along [0 0.5 0.5] in Pt"}, {"member": "Al's jump of 2.90 Å along [0 0.5 0.5] in Ag", "r²SCAN": -279.0, "PBEsol": -224.0, "RPBE": -303.0, "LAK": -393.0}, {"member": "Al's jump of 2.92 Å along [0 0.5 0.5] in Au", "r²SCAN": -131.0, "PBEsol": -103.0, "RPBE": -151.0, "LAK": -214.0}]}]}